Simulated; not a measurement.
{"formula": "FeNi4Zn", "space_group": "C2/m", "property": "plasma frequency and Fermi velocity", "method": {"name": "r²SCAN", "program": "The DFT code and BoltzTraP2 26.3.1", "known_error": "In our tests on 28 metals, its plasma frequencies missed the measured ones by 13% in the median and were mostly too high, most of all in the magnets Fe and FeSn, at 1.7 and 2.6 times the measured."}, "notes": ["BoltzTraP2 interpolated the bands from 826 irreducible k-points. The sums over the Fermi surface are at 300 K, without spin–orbit coupling. The plasma frequency is Drude's, unscreened. All electrons are taken to have one mean free path λ, which isn't calculated. Correlations that make electrons heavier are left out.", "These are the figures of the magnetic order that is given, and can change much with that order.", "The remaining notes are on the crystal's structure and ground state.", "r²SCAN puts the magnetic metals Cr, Fe and Co too low in energy beside many of their compounds, so one that has been made can seem unstable, most of all where that element is among its competing phases.", "r²SCAN can give a metal moments that are too large, or that the real one lacks, and can choose the wrong order."], "caution": "The crystal's structure or ground state is in some doubt; see the notes after the results.", "structure": {"cell": {"a": 8.357, "b": 2.536, "c": 6.903, "beta": 114.43}, "sites": [["Fe", "2a", 0, 0, 0], ["Ni", "4i", 0.3327, 0, 0.1618], ["Ni", "4i", 0.3324, 0, 0.6698], ["Zn", "2c", 0, 0, 0.5]], "relaxed_in": "r²SCAN", "starting_structure": "a calculated one from the Alexandria database"}, "values": {"plasma_frequency_eV": 5.67, "rms_fermi_velocity_1e5_m_per_s": 3.89, "resistivity_times_mean_free_path_1e-16_ohm_m2": 8.01, "lowest_plasma_frequency_eV": 5.28, "highest_plasma_frequency_eV": 6.25, "resistivity_times_mean_free_path_along_best_axis_1e-16_ohm_m2": 5.71, "resistivity_times_mean_free_path_along_worst_axis_1e-16_ohm_m2": 10.4, "spin_polarisation_of_current_percent": 61}, "ground_state": {"method": "r²SCAN", "program": "dft", "energy_above_hull_meV_per_atom": 96, "magnetic_order": "ferromagnetic", "kind_of_order_is_decided_in_this_method": false}, "notes_on_the_results": {"notes": ["The plasma frequency is 6.25 eV along b, 5.44 at 4° from [101] and 5.28 at 16° from [10−1], with a root mean square of 5.67.", "The resistivity times λ is 5.71 × 10⁻¹⁶ Ω m² along b, 9.69 along [101] and 10.4 at 13° from [10−1], with a harmonic mean of 8.01.", "The mean plasma frequency is 5.09 eV for the majority spin and 2.50 eV for the minority spin, which add in squares. In these sums the two spins have 0.17 and 0.73 states per eV and atom, with root-mean-square velocities of 7.96 and 1.91 × 10⁵ m/s. With one relaxation time, the current's spin polarisation is 61%, in favour of the majority spin.", "The remaining notes are on the crystal's structure and ground state.", "The magnetic order is undecided, since the lowest states are too close to rank with confidence."]}, "run_times": {"this_property": ["r²SCAN single point with band energies, 4 runs (6 atoms, 1,728 k-points, spin-polarised): from 13 s (bands at 413 k-points) to 33 s (bands at 314 k-points) on 16 vCPUs, summing to 1.7 min.", "BoltzTraP2, band interpolation and Boltzmann transport, 2 runs (6 atoms, 15 bands): 39 s (314 irreducible k-points) and 40 s (826 irreducible k-points) on 4 vCPUs (Intel Xeon).", "Together these used 32 vCPU-minutes."]}}